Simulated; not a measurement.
{"formula": "Fe3Rh4Ir2", "space_group": "C2/m", "property": "magnetic ground state among collinear orders", "method": {"name": "r²SCAN", "program": "dft", "known_error": "On metals of V to Ni other than oxides and halides in our tests, it told rightly whether a magnet has a net moment or is an antiferromagnet in 82 of 96, made strong magnets' net moments 14% too large on average, and gave moments to 13 of 22 that have no magnetic order. Its competing phases and elements may have used any of our builds. Put on one zero, their energies agreed within 0.13 meV per atom in nine of ten, but about one magnetic run in fifty ended in another state."}, "notes": ["The moments are spins alone, and a site's is that within a sphere whose radius is about 0.4 of its atom's shortest bond.", "A label such as Fe1 counts that element's sites, in the structure's order.", "The values with spin–orbit coupling rest on a further run, with no atom moved and the spins started along c. All the others leave it out.", "r²SCAN puts the magnetic metals Cr, Fe and Co too low in energy beside many of their compounds, so one that has been made can seem unstable, most of all where that element is among its competing phases.", "Plain r²SCAN's moments in the antiferromagnetic metals that we tested were about right where the measured ones are large, but 1 to 2 μB too high where those are about 2 μB or less. Plain r²SCAN also gives moments, small or large, to many metals that have no magnetic order."], "caution": "Some of these results are doubtful; see the notes after them.", "structure": {"cell": {"a": 13.671, "b": 2.705, "c": 7.831, "beta": 123.39}, "sites": [["Fe", "2a", 0, 0, 0], ["Fe", "4i", 0.1131, 0, 0.6694], ["Rh", "4i", 0.2235, 0, 0.3338], ["Rh", "4i", 0.446, 0, 0.6602], ["Ir", "4i", 0.3358, 0, 0.0039]], "relaxed_in": "r²SCAN", "starting_structure": "a calculated one from the Alexandria database"}, "values": {"magnetic_order": "antiferromagnetic", "kind_of_order_is_decided_in_this_method": true, "net_moment_μB_per_formula_unit": 0.0, "site_moments_μB": {"Fe1": [3.21, -3.21], "Fe2": [3.19, -3.19], "Rh2": [0.04, -0.04], "Ir": [0.05, -0.05]}, "with_spin_orbit": {"sizes_of_spin_moments_μB": {"Fe": 3.19}}, "without_it_on_the_same_k_points": {"sizes_of_spin_moments_μB": {"Fe": 3.2}}, "list_of_orders": [{"order": "the ground state's order (spins opposed in none of the Fe1–Fe1 pairs at 2.71 Å, none of the Fe2–Fe2 pairs at 2.71 Å, all at 2.74 Å, none of the Fe1–Fe2 pairs at 3.68 Å and none of the Fe2–Fe2 pairs at 4.63 Å)", "energy_meV_per_magnetic_atom": -64}, {"order": "spins opposed in all of the Fe1–Fe1 pairs at 2.71 Å, all of the Fe2–Fe2 pairs at 2.71 Å, none at 2.74 Å, none of the Fe1–Fe2 pairs at 3.68 Å and half of the Fe2–Fe2 pairs at 4.63 Å", "energy_meV_per_magnetic_atom": -42}, {"order": "spins opposed in none of the Fe1–Fe1 pairs at 2.71 Å, none of the Fe2–Fe2 pairs at 2.71 Å, none at 2.74 Å, none of the Fe1–Fe2 pairs at 3.68 Å and all of the Fe2–Fe2 pairs at 4.63 Å", "energy_meV_per_magnetic_atom": -39}, {"order": "parallel spins", "energy_meV_per_magnetic_atom": 0}]}, "ground_state": {"method": "r²SCAN", "program": "dft", "energy_above_hull_meV_per_atom": 84}, "notes_on_the_results": {"notes": ["By their coarse meshes of k-points, the list's energies can be several meV off.", "Spins are parallel out to 2.70 Å, and opposed in all of the Fe2–Fe2 pairs at 2.75 Å and in none of the Fe1–Fe2 pairs at 3.67 Å. The spins form (001) layers 2.2 Å apart, three up and three down.", "This is the lowest state found from 15 collinear starts. The list's distances and energies, per Fe, are from rougher runs with fewer k-points, on the structure relaxed from parallel spins. With the two compared states relaxed and with the full k-points, this state lies 66 meV per Fe below parallel spins. The list leaves out further states, from −35 up."]}}